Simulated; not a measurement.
{"formula": "Ba2Au3In6", "space_group": "P-62m", "property": "relaxed structure and formation energy", "method": {"name": "r²SCAN", "program": "dft", "known_error": "On alloys and other crystals with few anions or none in our tests, it missed measured formation enthalpies by 0.05 eV per atom and volumes by 1.5% on average. Its competing phases and elements may have used any of our builds. Put on one zero, their energies agreed within 0.13 meV per atom in nine of ten, but about one magnetic run in fifty ended in another state."}, "notes": ["A learned potential took the relaxation's first steps, and DFT finished it. No distortion of lower symmetry was looked for, except any that an order of spins or orbitals brings, so the crystal may be unstable against one.", "The values with spin–orbit coupling rest on a further run, with no atom moved. All the others leave it out.", "The hull is built from a list of measured and predicted phases of these elements, in the same method. Most of those were relaxed by a learned potential and then loosely by DFT, which in a few left the potential's cell as it was.", "In our tests the cohesive energies of 22 transition metals missed by 0.4 eV per atom on average, and a compound carries its elements' errors in proportion.", "The states at the Fermi level are averaged over about 0.1 eV.", "A label such as In1 counts that element's sites, in the structure's order.", "The formation energy is relative to bcc Ba, fcc Au and tetragonal In.", "Our list of phases has no other structure of this formula, so none was compared."], "structure": {"cell": {"a": 8.641, "c": 4.651}, "sites": [["Ba", "2c", "1/3", "2/3", 0], ["Au", "3g", 0.3709, 0, 0.5], ["In", "3f", 0.1972, 0, 0], ["In", "3g", 0.6939, 0, 0.5]], "relaxed_in": "r²SCAN", "before_relaxation": {"source": "a calculated one from the Alexandria database", "space_group": "P-62m", "cell": {"a": 8.737, "c": 4.699}, "sites": [["Ba", "2c", "1/3", "2/3", 0], ["Au", "3g", 0.372, 0, 0.5], ["In", "3f", 0.1981, 0, 0], ["In", "3g", 0.6943, 0, 0.5]]}}, "values": {"formation_energy_eV_per_atom": -0.567, "energy_above_hull_meV_per_atom": 39, "cohesive_energy_eV_per_atom": 3.18, "band_gap_eV": 0.0, "states_at_fermi_level_per_eV_per_atom": 0.45, "unenhanced_sommerfeld_coefficient_mJ_per_K2_per_mol_of_atoms": 1.07, "density_g_per_cm3": 8.58, "volume_Å3_per_atom": 27.34, "magnetic_order": "none", "formation_energy_with_spin_orbit_eV_per_atom": -0.577, "band_gap_with_spin_orbit_eV": 0.0, "states_at_fermi_level_with_spin_orbit_per_eV_per_atom": 0.45, "dimensions_of_bonding": 3, "is_polar": false, "nearest_neighbours_Å": {"Au–In": 2.77, "Ba–Au": 3.59}, "neighbours": {"Ba": "6 Au at 3.59 Å and 9 In (3 at 3.62 and 6 at 3.80 Å)", "Au": "5 In (2 at 2.77, 1 at 2.79 and 2 at 2.96 Å) and 4 Ba at 3.59 Å", "In1": "2 Au at 2.77 Å, 6 In (2 at 2.95 and 4 at 3.29 Å) and 2 Ba at 3.62 Å", "In2": "3 Au (1 at 2.79 and 2 at 2.96 Å), 4 In at 3.29 Å and 4 Ba at 3.80 Å"}, "lowest_mixture_of_other_formulas": [{"formula": "BaAuIn3", "space_group": "I4mm", "share_of_atoms": 0.53, "formation_energy_eV_per_atom": -0.616, "structure_is_by_analogy": true}, {"formula": "Ba4Au9In13", "space_group": "P-6m2", "share_of_atoms": 0.394, "formation_energy_eV_per_atom": -0.584, "structure_is_by_analogy": true}, {"formula": "BaAu2In2", "space_group": "Pnma", "share_of_atoms": 0.076, "formation_energy_eV_per_atom": -0.658, "structure_is_from": "the Materials Project"}], "energy_above_that_mixture_meV_per_atom": 39}, "notes_on_the_results": {"notes": ["The relaxed crystal is itself among the listed phases, one from Alexandria.", "No moments survive from a start with parallel spins."]}, "run_times": {"relaxation_and_ground_state": ["The learned potential PET-MAD, first guess at the structure, which DFT may not use (11 atoms): 9 s on 4 vCPUs (AMD EPYC).", "r²SCAN single point, 4 runs (11 atoms): from 13 s (128 k-points, light settings) to 27 s (396 k-points) on 4 vCPUs (AMD EPYC), summing to 84 s.", "r²SCAN relaxation, 2 runs (11 atoms): 12 s (200 k-points, 4 steps) and 21 s (396 k-points, 5 steps) on 16 vCPUs (AMD EPYC).", "r²SCAN single point with band energies (11 atoms, 225 k-points, bands at 88 k-points): 21 s on 16 vCPUs (AMD EPYC).", "r²SCAN single point with density of states (11 atoms, 112 k-points, 896-point k-mesh for the density of states): 16 s on 16 vCPUs (AMD EPYC).", "r²SCAN+SOC single point with density of states (11 atoms, 112 k-points, 896-point k-mesh for the density of states): 28 s on 16 vCPUs (AMD EPYC).", "Together these used 32 vCPU-minutes."]}}